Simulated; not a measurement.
{"material": "amorphous Co₇₇Ta₁₄P₉", "nominal_atomic_percent": {"Co": 77.0, "P": 9.0, "Ta": 14.0}, "how_its_cells_were_made": "The learned potential PET-OMat-S 1.0 cooled 4 melts of about 100 atoms (starting temperature 2100 to 2300 K) at 23 to 25 K/ps, with its pressure corrected to DFT's, to 45% of their starting temperature, and then to 300 K in a few ps. VASP, in r²SCAN at one k-point, with collinear spin from a ferromagnetic start, then relaxed each glass's atoms and volume at 0 K. So fast a quench leaves more disorder than a real glass has, and the composition may really crystallise or unmix.", "cell": "Number 3 of 4. One cell's values scatter about the glass's.", "atoms_in_the_cell": {"Co": 77, "P": 9, "Ta": 14}, "structure": {"method": "A learned potential's quench, relaxed in r²SCAN by VASP.", "cubic_cell_side_angstrom": 10.56, "positions_angstrom": {"Co": [[9.86, 10.17, 5.23], [7.09, 7.7, 9.86], [7.14, 5.31, 4.71], [5.94, 10.03, 5.71], [6.56, 2.18, 6.86], [5.44, 3.88, 5.5], [8.21, 9.12, 6.66], [0.67, 2.56, 8.21], [7.23, 2.85, 4.42], [6.25, 7.27, 3.08], [1.52, 10.07, 5.89], [8.9, 3.02, 6.11], [0.78, 0.82, 2.03], [0.56, 8.59, 9.67], [1.05, 6.1, 6.46], [3.16, 3.41, 4.27], [7.79, 1.19, 10.21], [3.21, 0.14, 2.49], [2.49, 1.73, 6.37], [5.18, 4.23, 8.25], [7.15, 0.66, 3.4], [1.36, 9.48, 3.6], [3.73, 0.82, 10.27], [7.56, 3.12, 8.78], [9.02, 1.34, 7.85], [3.53, 9.98, 4.72], [5.94, 10.05, 9.98], [5.14, 3.58, 2.8], [10.34, 9.86, 7.56], [7.79, 6.84, 7.61], [9.96, 2.82, 1.4], [8.44, 4.28, 0.21], [9.72, 9.28, 2.98], [10.39, 7.91, 5.13], [4.99, 6.38, 9.55], [1.03, 3.33, 3.0], [5.41, 9.53, 3.24], [9.17, 4.09, 3.75], [9.94, 7.5, 7.58], [3.12, 4.9, 9.85], [3.17, 2.67, 8.61], [1.17, 6.38, 8.95], [7.45, 6.36, 1.03], [4.75, 7.98, 5.23], [5.56, 6.02, 6.73], [4.85, 5.72, 1.48], [9.17, 5.76, 5.76], [5.61, 2.01, 9.33], [6.98, 0.19, 7.97], [7.03, 7.45, 5.45], [7.07, 4.85, 2.54], [1.53, 8.3, 7.47], [2.83, 7.23, 0.2], [9.26, 6.54, 9.74], [3.56, 9.27, 6.88], [10.52, 0.66, 9.95], [1.92, 1.35, 4.11], [7.89, 0.75, 5.66], [7.33, 4.52, 6.88], [3.69, 8.94, 9.35], [8.61, 6.95, 3.36], [2.31, 7.81, 5.14], [3.22, 2.36, 2.14], [4.59, 0.49, 7.85], [8.82, 0.69, 1.61], [9.79, 5.35, 1.82], [2.11, 5.56, 4.25], [6.09, 4.0, 0.35], [7.69, 2.72, 2.06], [7.09, 5.42, 9.18], [5.31, 7.86, 0.81], [7.83, 9.19, 4.29], [0.42, 4.48, 10.33], [0.88, 7.23, 2.68], [3.24, 4.41, 6.44], [1.99, 9.8, 0.59], [9.43, 7.76, 1.13]], "P": [[4.1, 3.09, 0.18], [0.21, 1.35, 6.33], [0.7, 6.57, 0.52], [9.63, 2.65, 9.72], [10.56, 5.79, 4.06], [4.28, 9.66, 0.94], [1.74, 4.44, 8.06], [10.29, 9.72, 0.93], [4.42, 2.52, 6.83]], "Ta": [[8.62, 9.41, 9.34], [2.0, 0.21, 8.5], [0.76, 3.7, 5.57], [9.68, 1.63, 3.83], [4.53, 5.74, 4.22], [5.82, 8.44, 7.83], [7.37, 9.18, 1.58], [4.88, 1.49, 4.44], [3.38, 6.66, 7.65], [5.71, 1.29, 1.46], [3.38, 7.93, 2.76], [9.65, 4.79, 8.03], [1.64, 2.42, 0.19], [2.53, 5.04, 1.86]]}}, "density": {"method": "The volume that VASP's r²SCAN gave after the learned potential's quench.", "known_error": "Against 31 measured amorphous metals it was 3% high on average, and its root-mean-square error in a change was 9%.", "g_per_cm3": 10.4}}